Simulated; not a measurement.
{"formula": "Ti2Cu3Al3", "space_group": "Pmmm", "property": "electric field gradients and quadrupole couplings", "method": {"name": "r²SCAN", "program": "dft", "known_error": "In our tests on 74 crystals, none a known magnet or with a U, 83 quadrupole couplings lay typically 10% from the measured ones, but small ones can be far off, and in four salts with nearly degenerate d orbitals Fe's Mössbauer splittings were mostly 1.6 to 3 times too large."}, "notes": ["The gradients are for atoms at rest. Vzz is the tensor's principal value of largest size. A coupling is the size of eQVzz/h, for the isotope's tabulated quadrupole moment Q (Stone, IAEA, INDC(NDS)-0833, 2021). A site's number counts its element's sites in the structure's order.", "The gradients are those of the magnetic state, whose order, uneven filling of the orbitals or slight distortion can give a site a gradient or an asymmetry that the structure's symmetry forbids. Where it makes a site's atoms differ, the largest is given. An NQR line leaves out the hyperfine field of that order, which would split it."], "caution": "Some of these results are doubtful; see the notes after them.", "structure": {"cell": {"a": 3.834, "b": 3.909, "c": 7.531}, "sites": [["Ti", "2q", 0, 0, 0.2492], ["Cu", "1b", 0.5, 0, 0], ["Cu", "2t", 0.5, 0.5, 0.2498], ["Al", "1d", 0.5, 0, 0.5], ["Al", "1e", 0, 0.5, 0], ["Al", "1g", 0, 0.5, 0.5]], "relaxed_in": "r²SCAN", "starting_structure": "a calculated one from the Alexandria database"}, "values": {"sites": {"Ti": {"Vzz_1e21_V_per_m2": 0.35, "asymmetry": 0.41, "isotope": "49Ti", "quadrupole_coupling_size_MHz": 2.07, "highest_NQR_line_MHz": 0.437}, "Cu1": {"Vzz_1e21_V_per_m2": 2.02, "asymmetry": 0.69, "Vzz_axis": "along b", "isotope": "63Cu", "quadrupole_coupling_size_MHz": 10.7, "highest_NQR_line_MHz": 5.77}, "Cu2": {"Vzz_1e21_V_per_m2": 2.42, "asymmetry": 0.19, "Vzz_axis": "along c", "isotope": "63Cu", "quadrupole_coupling_size_MHz": 12.9, "highest_NQR_line_MHz": 6.47}, "Al1": {"Vzz_1e21_V_per_m2": 2.39, "asymmetry": 0.13, "isotope": "27Al", "quadrupole_coupling_size_MHz": 8.47, "highest_NQR_line_MHz": 2.53}, "Al2": {"Vzz_1e21_V_per_m2": 2.53, "asymmetry": 0.13, "isotope": "27Al", "quadrupole_coupling_size_MHz": 8.96, "highest_NQR_line_MHz": 2.68}, "Al3": {"Vzz_1e21_V_per_m2": 2.12, "asymmetry": 0.44, "isotope": "27Al", "quadrupole_coupling_size_MHz": 7.5, "highest_NQR_line_MHz": 2.17}}}, "ground_state": {"method": "r²SCAN", "program": "dft", "energy_above_hull_meV_per_atom": 99, "magnetic_order": "antiferromagnetic", "kind_of_order_is_decided_in_this_method": false}, "notes_on_the_results": {"notes": ["By Löwdin's projections, Cu1's d orbitals hold 9.68 electrons, and dxy + dx²−y² − (dxz + dyz)/2 − dz² is −0.01, with z along the axis of Vzz; Cu2's d orbitals hold 9.67 electrons, and dxy + dx²−y² − (dxz + dyz)/2 − dz² is −0.02, with z along the axis of Vzz. These counts move charge from anions to cations, so they compare only between sites with like neighbours, and to about 0.03 electron. A positive imbalance makes Vzz more positive, but uneven p orbitals, which aren't counted, often outweigh it.", "At Ti, Al1, Al2 and Al3, a coarser mesh of k-points may change the gradient by up to a quarter, or by 0.04 × 10²¹ V/m² where it is small.", "The remaining notes are on the crystal's structure and ground state.", "The magnetic order is undecided, since the lowest states are too close to rank with confidence. Only some starts reach its moments, and DFT often gives such a metal moments that the real one lacks, so this one's may not be real."]}, "run_times": {"this_property": ["r²SCAN single point with electric field gradients, 2 runs (8 atoms, spin-polarised): 1.8 min (1,584 k-points) and 4.5 min (3,564 k-points) on 16 vCPUs (AMD EPYC).", "r²SCAN single point (8 atoms, 800 k-points, spin-polarised): 70 s on 16 vCPUs (AMD EPYC).", "Together these used 2.0 vCPU-hours."]}}